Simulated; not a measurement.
{"formula": "La6Sn2BiSe3", "space_group": "C2/m", "property": "plasma frequency and Fermi velocity", "method": {"name": "r²SCAN+rVV10", "program": "The DFT code and BoltzTraP2 26.3.1", "known_error": "In our tests on 28 metals, its plasma frequencies missed the measured ones by 13% in the median and were mostly too high, most of all in the magnets Fe and FeSn, at 1.7 and 2.6 times the measured."}, "notes": ["BoltzTraP2 interpolated the bands from 384 irreducible k-points. The sums over the Fermi surface are at 300 K, without spin–orbit coupling. The plasma frequency is Drude's, unscreened. All electrons are taken to have one mean free path λ, which isn't calculated. Correlations that make electrons heavier are left out."], "values": {"plasma_frequency_eV": 2.51, "rms_fermi_velocity_1e5_m_per_s": 5.51, "resistivity_times_mean_free_path_1e-16_ohm_m2": 43.6, "lowest_plasma_frequency_eV": 2.23, "highest_plasma_frequency_eV": 2.7, "resistivity_times_mean_free_path_along_best_axis_1e-16_ohm_m2": 38.1, "resistivity_times_mean_free_path_along_worst_axis_1e-16_ohm_m2": 54.9}, "structure": {"cell": {"a": 19.522, "b": 4.513, "c": 8.953, "beta": 102.37}, "sites": [["La", "4i", 0.1659, 0, 0.5864], ["La", "4i", 0.1701, 0, 0.0828], ["La", "4i", 0.4998, 0, 0.2589], ["Sn", "4i", 0.3338, 0, 0.6676], ["Bi", "2a", 0, 0, 0], ["Se", "2c", 0, 0, 0.5], ["Se", "4i", 0.3345, 0, 0.1663]], "relaxed_in": "r²SCAN+rVV10", "starting_structure": "a calculated one from the Alexandria database"}, "ground_state": {"method": "r²SCAN+rVV10", "program": "dft", "energy_above_hull_meV_per_atom": 27, "magnetic_order": "none"}, "notes_on_the_results": {"notes": ["The plasma frequency is 2.70 eV along b, 2.59 at 3° from the normal to the ab plane and 2.23 at 3° from a, with a root mean square of 2.51. On their own k-mesh, these sums have 0.26 states per eV and atom at the Fermi level.", "The resistivity times λ is 38.1 × 10⁻¹⁶ Ω m² along b, 41.2 at 8° from the normal to the ab plane and 54.9 at 8° from a, with a harmonic mean of 43.6."]}, "run_times": {"this_property": ["r²SCAN+rVV10 single point with band energies, 5 runs (12 atoms, 135 k-points): from 15 s (bands at 58 k-points) to 54 s (bands at 320 k-points) on 16 vCPUs (AMD EPYC), summing to 2.9 min.", "BoltzTraP2, band interpolation and Boltzmann transport, 3 runs (12 atoms, 6 bands): from 3 s (58 irreducible k-points) to 4 s (384 irreducible k-points) on 4 vCPUs (Intel Xeon), summing to 11 s.", "Together these used 48 vCPU-minutes."]}}